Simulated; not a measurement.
{"material": "amorphous MgAl₂O₄", "nominal_atomic_percent": {"Al": 28.57, "Mg": 14.29, "O": 57.14}, "how_its_cells_were_made": "The learned potential PET-MAD-S 1.6 cooled 6 melts of about 98 atoms (starting temperature 3000 to 3400 K) at 66 to 74 K/ps, with its pressure corrected to DFT's, to 45% of their starting temperature, and then to 300 K in a few ps. VASP, in r²SCAN+rVV10 without spin, then relaxed each glass's atoms and volume at 0 K. Springs kept the hot anions from pairing. So fast a quench leaves more disorder than a real glass has, and the composition may really crystallise or unmix.", "cell": "Number 4 of 6. One cell's values scatter about the glass's.", "atoms_in_the_cell": {"Al": 28, "Mg": 14, "O": 56}, "structure": {"method": "A learned potential's quench, last relaxed in r²SCAN+rVV10 by our DFT code.", "cubic_cell_side_angstrom": 10.23, "positions_angstrom": {"Al": [[1.05, 7.21, 4.27], [0.24, 8.1, 7.25], [5.4, 9.89, 4.58], [1.05, 3.51, 8.35], [5.46, 5.33, 2.92], [5.73, 9.07, 7.35], [8.24, 0.1, 8.13], [1.23, 0.25, 8.18], [1.52, 0.53, 1.19], [3.3, 5.59, 0.88], [9.1, 0.86, 0.98], [7.13, 1.54, 5.83], [8.18, 4.9, 1.67], [3.03, 8.56, 9.77], [7.36, 7.67, 9.81], [1.21, 3.38, 1.09], [0.47, 5.09, 2.8], [3.63, 8.06, 2.73], [5.23, 2.89, 4.29], [10.2, 1.89, 6.08], [4.96, 6.23, 6.07], [5.38, 2.12, 7.82], [6.59, 2.51, 1.57], [3.17, 8.61, 6.86], [2.19, 2.26, 3.47], [9.53, 8.14, 1.83], [5.68, 4.9, 8.98], [8.16, 4.29, 4.88]], "Mg": [[3.31, 1.36, 6.35], [3.72, 2.76, 10.06], [8.7, 9.34, 4.64], [9.22, 2.35, 3.54], [2.16, 4.17, 5.35], [9.9, 5.1, 6.69], [2.84, 6.07, 7.97], [6.2, 0.12, 9.98], [6.64, 7.97, 2.36], [1.35, 9.99, 4.67], [7.63, 6.79, 7.27], [4.11, 0.69, 2.01], [8.19, 2.97, 9.1], [9.72, 5.83, 9.58]], "O": [[0.77, 1.88, 7.74], [0.29, 6.97, 2.67], [0.12, 8.24, 5.44], [6.22, 0.53, 7.99], [7.52, 3.67, 0.63], [10.2, 9.72, 1.37], [2.36, 8.29, 3.91], [6.38, 3.34, 8.48], [1.64, 4.66, 7.16], [6.96, 6.12, 9.09], [2.71, 2.07, 1.39], [1.71, 2.06, 5.3], [5.7, 3.58, 2.66], [9.76, 0.74, 4.76], [7.42, 8.69, 8.28], [4.26, 8.77, 8.42], [2.0, 0.54, 3.01], [5.39, 5.2, 4.68], [9.58, 6.75, 7.81], [5.02, 1.13, 3.69], [0.74, 3.14, 2.92], [8.31, 8.59, 2.97], [1.02, 5.5, 4.54], [9.62, 3.43, 5.53], [8.0, 1.53, 2.17], [9.64, 4.13, 8.53], [1.84, 7.96, 7.96], [2.84, 6.8, 9.95], [6.88, 6.03, 2.13], [3.41, 9.1, 1.27], [8.9, 7.36, 0.37], [1.97, 10.09, 9.72], [2.05, 4.86, 1.85], [4.56, 4.59, 0.09], [9.9, 4.83, 1.07], [0.28, 1.85, 0.65], [8.44, 1.52, 7.02], [4.7, 5.33, 7.59], [4.16, 6.41, 2.26], [8.82, 4.52, 3.27], [7.25, 2.79, 4.61], [5.15, 8.63, 3.42], [6.05, 7.57, 6.43], [1.97, 3.76, 9.76], [2.06, 10.04, 6.64], [7.0, 10.09, 5.33], [3.37, 7.0, 6.14], [6.38, 8.65, 0.58], [5.38, 1.55, 0.71], [3.72, 1.99, 8.21], [5.38, 2.16, 6.05], [8.09, 5.55, 5.97], [8.15, 0.86, 9.73], [9.89, 9.65, 7.91], [3.49, 3.29, 4.17], [4.47, 9.71, 6.07]]}}, "density": {"method": "The volume that VASP's r²SCAN+rVV10 gave after the learned potential's quench.", "known_error": "It was 4% from the measured density (root mean square) in 45 oxide glasses and dense films.", "g_per_cm3": 3.09}, "thermal_conductivity": {"method": "Calculated by the harmonic theory of Allen and Feldman, in r²SCAN+rVV10 without spin, by our plane-wave PAW DFT code. That relaxed the cell's atoms again at its volume, to 0.003 eV/Å, and found its force constants by perturbation theory, at 500 eV and Γ. They were interpolated to 4×4×4 wavevectors, with the long-ranged forces of the Born charges. A mode's diffusivity sums its couplings to the others by the heat flux, and we gave that sum's delta function a Gaussian's standard deviation of 1.5 meV, which is four spacings of the lower half of the modes. The modes have Bose–Einstein statistics, and the structure is frozen at every temperature. Anharmonicity, the long free paths of sound waves, any electrons' heat and a film's interfaces are left out.", "known_error": "It usually reads low, and it failed its check on films. For about 55 bulk oxide glasses at room temperature, it gave a median 0.8 of the measured value, and 0.65 to 1.1 for eight in ten. About a quarter of those were measured as diffusivities, which we multiplied by our own heat capacities. For 19 oxide and nitride films the median was 0.8 too, but that range was 0.5 to 1.6, and it predicted the changes between one laboratory's films no better than assuming none. In–Zn and In–Ga–Zn oxides read 0.45 to 0.75, and no oxide of Hf or Zr could be checked. Other temperatures are nearly unchecked, and the cold values can be much lower still, as Si₃N₄'s was at 100 K.", "at_300_k_w_per_m_k": 1.52, "along_x_y_and_z_at_300_k_w_per_m_k": [1.48, 1.51, 1.56], "by_temperature_w_per_m_k": {"100 K": 0.594, "150 K": 0.94, "200 K": 1.2, "250 K": 1.39, "300 K": 1.52, "400 K": 1.69, "500 K": 1.78, "600 K": 1.84}}, "dielectric_response": {"method": "Perturbation theory in r²SCAN+rVV10 by our DFT code, on a shifted 2×2×2 mesh, with the ions' part from the harmonic modes at Γ. One soft mode can dominate that part in a cell.", "known_error": "These weren't themselves checked against measurements. In 356 oxide cells both constants were a median 2% above those of a method in VASP, whose static constant erred by about 25% against measured oxides. That one was 1.6 to 1.8 times too high for five of nine films with much La or Zr, and only 0.4 to 0.6 of the four highest measured constants, those of Nb₂O₅, SrTa₂O₆, LaLuO₃ and a bismuth borate.", "electronic_dielectric_constant": 2.82, "static_dielectric_constant": 9.42, "mean_born_charges_e": {"Al": 2.68, "Mg": 2.0, "O": -1.84}}, "run_times": ["r²SCAN+rVV10 relaxation, perturbation theory with a field and Allen–Feldman sums in our DFT code (98 atoms): 361 s on 16 vCPUs (AMD EPYC)."]}